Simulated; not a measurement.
{"formula": "RbSrSnSe3", "space_group": "Cmcm", "property": "Mössbauer parameters", "of": {"nucleus": "119Sn"}, "method": {"name": "r²SCAN+rVV10", "program": "dft", "known_error": "In our tests its isomer shifts missed 27 measured ones by 0.12 mm/s on average, and its splittings were typically a quarter off, and too large for tin(II)."}, "notes": ["The parameters are for atoms at rest. Velocities are for the γ ray of 23.87 keV. The splitting has the sign of eQVzz, for the excited level's tabulated quadrupole moment Q of −132 mb (Stone, IAEA, INDC(NDS)-0833, 2021).", "The isomer shift is against CaSnO₃ or SnO₂, from the density at the nucleus by a straight line that is fitted to the measured shifts of 27 sites. How well it ranks similar crystals hasn't been tested.", "Spin–orbit coupling is left out, which can move the gradients at and beside Sn. In our tests it moved some heavy elements' by next to nothing, and Bi's in Bi₂Se₃ by over half."], "values": {"sites": {"Sn": {"isomer_shift_mm_per_s": 2.28, "quadrupole_splitting_mm_per_s": -1.06, "Vzz_1e21_V_per_m2": 12.4, "asymmetry": 0.43, "Vzz_axis": "along a"}}}, "structure": {"cell": {"a": 4.862, "b": 14.254, "c": 11.814}, "sites": [["Rb", "4c", 0, 0.2497, 0.25], ["Sr", "4a", 0, 0, 0], ["Sn", "4c", 0, 0.5212, 0.25], ["Se", "4c", 0, 0.9363, 0.25], ["Se", "8f", 0, 0.3692, 0.5767]], "relaxed_in": "r²SCAN+rVV10", "starting_structure": "a calculated one from the Alexandria database"}, "ground_state": {"method": "r²SCAN+rVV10", "program": "dft", "energy_above_hull_meV_per_atom": 62, "magnetic_order": "none"}, "notes_on_the_results": {"notes": ["By Löwdin's projections, Sn's valence shell holds 1.44 s and 2.13 p electrons, of which the p orbital along the axis of Vzz holds 0.65 electrons, and the two across it 0.74 each on average. These counts move charge from anions to cations, so they compare only between sites with like neighbours, and to about 0.03 electron. In our tests an imbalance of under 0.2 electron followed the gradient poorly. In a few test crystals an s electron was worth about +3.6 mm/s of shift, and a p electron −0.4."]}, "run_times": {"this_property": ["r²SCAN+rVV10 single point with electric field gradients, 2 runs (12 atoms): 16 s (240 k-points) and 22 s (450 k-points) on 16 vCPUs (Intel Xeon).", "r²SCAN+rVV10 single point (12 atoms, 240 k-points): 10 s on 16 vCPUs (AMD EPYC).", "Together these used 13 vCPU-minutes."]}}